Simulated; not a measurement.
{"formula": "Sr2Fe2OSe2F2", "space_group": "I4/mmm", "property": "surface energy and band edges", "of": {"face": "(1 0 3)", "terminations": ["half a plane of FeO, with Se at 0.73 Å beneath it as cut", "half a plane of FeO, with Se at 0.73 Å beneath it as cut"]}, "method": {"name": "r²SCAN on a slab, with HSE06 for the band edges that are marked so", "program": "dft", "known_error": "Magnets with a gap are untested, and on ten faces of other crystals ionisation energies were on average 0.8 eV too low in r²SCAN and 0.4 eV off in HSE06, and up to 1.7 and 1.1 too low."}, "notes": ["The slab was started in the crystal's magnetic order, and no other was tried at the face.", "The moments are sizes, for each element's outermost atoms, however deep those lie. Each is within a sphere whose radius is about 0.4 of its atom's shortest bond, so a change in that bond at the face changes the value by that alone.", "The cut leaves half of one plane on each side, and a face that ends in a whole plane can have very different values.", "The slab's two sides end in the same planes, but their atoms may lie differently, so its energy and stress are their means, and any pair of numbers has one for each.", "The slab's atoms weren't shaken in DFT, so any distortion that orders the orbitals at the face may have been missed. In our tests with a U on six faces whose ions have a choice of orbitals, shaking lowered two surface energies, by 12 and 23%.", "The slab is bare and stoichiometric. A learned potential (PET-OMat) chose its cut and starting positions, from which r²SCAN relaxed it, with its middle held. A reconstruction may have been missed.", "The remaining notes are on the crystal's structure and ground state.", "r²SCAN can choose the wrong magnetic order, or give one to a crystal that really has none.", "r²SCAN puts the magnetic metals Cr, Fe and Co too low in energy beside many of their compounds, so this crystal's energy above the hull may be too high."], "caution": "Some of these results are doubtful; see the notes after them.", "values": {"mean_surface_energy_J_per_m2": 0.66, "ionisation_energy_eV": [4.11, 4.11], "electron_affinity_eV": [3.46, 3.47], "ionisation_energy_hse06_eV": [5.31, 5.31], "electron_affinity_hse06_eV": [2.28, 2.29], "mean_tensile_surface_stress_averaged_over_directions_N_per_m": 0.3, "outer_atoms_move_out_from_slab_middle_A": [{"O": -0.29, "Fe": -0.77}, {"O": -0.28, "Fe": -0.77}], "moment_within_spheres_of_topmost_atoms_μB": [{"Fe": 2.92}, {"Fe": 2.92}], "their_moment_within_spheres_in_the_crystal_μB": [{"Fe": 3.22}, {"Fe": 3.22}]}, "structure": {"cell": {"a": 4.069, "c": 18.755}, "sites": [["Sr", "4e", 0, 0, 0.1746], ["Fe", "4c", 0, 0.5, 0], ["O", "2a", 0, 0, 0], ["Se", "4e", 0, 0, 0.4042], ["F", "4d", 0, 0.5, 0.25]], "relaxed_in": "r²SCAN", "starting_structure": "a calculated one from the Materials Project", "slab": {"atoms": 108, "thickness_A": 20.5, "surface_cell": {"a": 8.14, "b": 11.37, "gamma": 79.7}}}, "ground_state": {"method": "r²SCAN", "program": "dft", "energy_above_hull_meV_per_atom": 26, "magnetic_order": "antiferromagnetic"}, "notes_on_the_results": {"notes": ["Those differ slightly, which adds to the error of any difference between the runs, and can by itself fail a check.", "Relaxing moves Fe atoms by up to 1.8 Å, so the values are of a face that has rearranged, and may no longer end as it was cut.", "The cut breaks 8.8 Sr–Se (3.23 Å), 4.4 Fe–O (2.03 Å), 4.4 Fe–Se (2.71 Å) and 4.4 Sr–F (2.48 Å) bonds per nm², besides 4.4 Fe–Fe (2.88 Å) and 2.2 Sr–O (3.27 Å) contacts, for the two new faces together.", "Another cut of this face gives 0.66 J/m², as the mean of its two sides.", "The remaining notes are on the crystal's structure and ground state.", "Without a U, the gap in r²SCAN of a compound with moments on an open d shell can be several times too narrow."]}, "run_times": {"this_property": ["The learned potential PET-OMat, first guess at the structure, which DFT may not use (36 atoms): 10 s on 4 vCPUs (AMD EPYC).", "The learned potential PET-OMat, screening and relaxations of candidate slabs, 5 runs: from 46 s (at most 96 atoms, 1 face) to 2.4 min (at most 173 atoms, 4 faces) on 16 vCPUs, summing to 7.6 min.", "r²SCAN single point, 23 runs (spin-polarised): from 25 s (72 atoms, 4 k-points, cell with vacuum) to 14 min (108 atoms, 12 k-points, cell with vacuum) on 16 vCPUs, summing to 1.7 h.", "r²SCAN relaxation in a fixed cell, 10 runs (spin-polarised, cell with vacuum): from 1.7 min (72 atoms, 9 k-points, 6 steps) to 20 min (108 atoms, 9 k-points, 8 steps) on 16 vCPUs, summing to 81 min.", "r²SCAN single point with band energies, 7 runs (spin-polarised): from 8 s (36 atoms, 12 k-points, bands at 1 k-point) to 26 min (108 atoms, 12 k-points, bands at 17 k-points, cell with vacuum) on 16 vCPUs, summing to 88 min.", "HSE06 single point with band energies (36 atoms, 12 k-points, bands at 2 k-points, spin-polarised): 81 s on 32 vCPUs (Intel Xeon).", "HSE06 single point, 5 runs (72 atoms, 4 k-points, spin-polarised, cell with vacuum): 4.0 to 20 min each on 16 vCPUs, summing to 60 min.", "r²SCAN single point (108 atoms, 16 k-points, spin-polarised, cell with vacuum): 35 min on 16 vCPUs (AMD EPYC).", "r²SCAN single point, 3 runs (49 k-points, spin-polarised, cell with vacuum): from 24 min (72 atoms) to 2.2 h (108 atoms) on 32 vCPUs, summing to 4.5 h.", "r²SCAN relaxation in a fixed cell, 2 runs (72 atoms, spin-polarised, cell with vacuum): 35 min (9 k-points, 8 steps) and 93 min (25 k-points, 4 steps) on 16 vCPUs.", "r²SCAN relaxation in a fixed cell (108 atoms, 25 k-points, spin-polarised, cell with vacuum, 5 steps): 85 min on 32 vCPUs (AMD EPYC).", "r²SCAN single point with band energies (108 atoms, 49 k-points, bands at 13 k-points, spin-polarised, cell with vacuum): 4.4 h on 32 vCPUs (Intel Xeon).", "Together these used 463 vCPU-hours.", "These runs were for 6 cuts of its faces together."]}}